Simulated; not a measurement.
{"formula": "K4Na2Si6O15", "space_group": "C2/c", "property": "relaxed structure and formation energy", "method": {"name": "r²SCAN", "program": "dft", "known_error": "On oxides and halides in our tests, it missed measured formation enthalpies by 0.07 eV per atom and volumes by 1% on average. Its competing phases and elements may have used any of our builds. Put on one zero, their energies agreed within 0.13 meV per atom in nine of ten, but about one magnetic run in fifty ended in another state."}, "notes": ["A learned potential took the relaxation's first steps, and DFT finished it. No distortion of lower symmetry was looked for, except any that an order of spins or orbitals brings, so the crystal may be unstable against one.", "The hull is built from a list of measured and predicted phases of these elements, in the same method. Most of those were relaxed by a learned potential and then loosely by DFT, which in a few left the potential's cell as it was.", "A label such as K1 counts that element's sites, in the structure's order.", "The formation energy is relative to bcc K, bcc Na, diamond Si and O₂ molecules.", "Our list of phases has no other structure of this formula, so none was compared.", "The gap in r²SCAN is typically 20 to 30% too narrow, by our tests."], "values": {"formation_energy_eV_per_atom": -2.737, "energy_above_hull_meV_per_atom": 4, "cohesive_energy_eV_per_atom": 5.56, "band_gap_eV": 4.9, "gap_is_direct": false, "least_direct_gap_eV": 4.91, "density_g_per_cm3": 2.5, "volume_Å3_per_atom": 15.03, "magnetic_order": "none", "dimensions_of_bonding": 3, "is_polar": false, "nearest_neighbours_Å": {"Si–O": 1.57, "Na–O": 2.28, "K–O": 2.61}, "neighbours": {"K1": "6 O (5 at 2.61 to 2.92 and 1 at 3.28 Å) [1 more O at 3.53 Å]", "K2": "7 O at 2.61 to 3.35 Å and 1 Si at 3.28 Å [2 more O at 3.61 to 3.66 Å]", "Na": "5 O at 2.28 to 2.70 Å", "Si1, Si2 and Si3": "4 O at 1.57 to 1.66 Å [SiO₄ tetrahedron, angles 101 to 116°]", "O1": "2 Si at 1.63 Å (165° apart)", "O2": "1 Si at 1.57 Å, 2 Na at 2.28 and 2.34 Å and 1 K at 2.61 Å", "O3, O6 and O8": "2 Si at 1.65 to 1.66 Å (134 to 139° apart) and 2 K at 2.85 to 3.16 Å", "O4": "2 Si at 1.64 and 1.65 Å (137° apart), 1 Na at 2.70 Å and 1 K at 3.28 Å", "O5": "1 Si at 1.57 Å, 1 Na at 2.45 Å and 2 K at 2.63 and 2.64 Å", "O7": "1 Si at 1.57 Å, 1 Na at 2.30 Å and 3 K (1 at 2.61, 1 at 2.72 and 1 at 3.35 Å)"}, "shortest_distances_of_other_pairs_Å": {"Si–Si": 3.05, "Na–Si": 3.1, "Na–Na": 3.22, "K–Na": 3.58, "K–K": 3.92}, "lowest_mixture_of_other_formulas": [{"formula": "KNaSi2O5", "space_group": "P2_1/c", "share_of_atoms": 0.667, "formation_energy_eV_per_atom": -2.742, "structure_is_from": "the Materials Project"}, {"formula": "K2Si2O5", "space_group": "P2_1/c", "share_of_atoms": 0.333, "formation_energy_eV_per_atom": -2.738, "structure_is_by_analogy": true}], "energy_above_that_mixture_meV_per_atom": 4}, "measured": ["Measured at 150 K: a = 19.682 Å, b = 7.266 Å, c = 12.571 Å and β = 117.82° (Acta Crystallographica E, 2005; COD 2206348). The relaxed volume is 2.1% larger. In the measured cell, the relaxed fractional coordinates put every atom within 0.08 Å of its measured place.", "Measured: volume 14.72 Å³/atom (150 K, diffraction)."], "structure": {"cell": {"a": 19.759, "b": 7.329, "c": 12.685, "beta": 117.91}, "sites": [["K", "8f", 0.0634, 0.1257, 0.1686], ["K", "8f", 0.2479, 0.3167, 0.1634], ["Na", "8f", 0.0813, 0.4121, 0.5904], ["Si", "8f", 0.0665, 0.2463, 0.887], ["Si", "8f", 0.1507, 0.1076, 0.5007], ["Si", "8f", 0.1746, 0.4531, 0.3856], ["O", "4e", 0, 0.7249, 0.25], ["O", "8f", 0.0422, 0.3157, 0.9815], ["O", "8f", 0.0867, 0.0254, 0.8961], ["O", "8f", 0.1321, 0.3089, 0.435], ["O", "8f", 0.1441, 0.1144, 0.6194], ["O", "8f", 0.1457, 0.3434, 0.9021], ["O", "8f", 0.1596, 0.4164, 0.2545], ["O", "8f", 0.234, 0.04, 0.5144]], "relaxed_in": "r²SCAN", "before_relaxation": {"source": "a measured one from the Crystallography Open Database", "space_group": "C2/c", "cell": {"a": 19.682, "b": 7.266, "c": 12.571, "beta": 117.82}, "sites": [["K", "8f", 0.0626, 0.1274, 0.1652], ["K", "8f", 0.2486, 0.324, 0.163], ["Na", "8f", 0.0806, 0.4136, 0.5942], ["Si", "8f", 0.0665, 0.246, 0.8851], ["Si", "8f", 0.1509, 0.105, 0.5019], ["Si", "8f", 0.1744, 0.4508, 0.3856], ["O", "4e", 0, 0.7254, 0.25], ["O", "8f", 0.0425, 0.3137, 0.9797], ["O", "8f", 0.087, 0.025, 0.8939], ["O", "8f", 0.1349, 0.3101, 0.4416], ["O", "8f", 0.143, 0.1064, 0.6196], ["O", "8f", 0.1441, 0.345, 0.8993], ["O", "8f", 0.1582, 0.4068, 0.2552], ["O", "8f", 0.234, 0.0353, 0.517]]}}, "notes_on_the_results": {"notes": ["Through its 5 O, Na shares edges with 1 Na and 1 Si, and corners with 4 Si. Through their 4 O, Si1 and Si3 each share corners with 2 Na and 3 Si (Si–O–Si 134 to 165°). Through its 4 O, Si2 shares an edge with 1 Na, and corners with 3 Si (Si–O–Si 134 to 139°). That count leaves out K.", "The K₂Si₂O₅ in the mixture lies 4 meV per atom below a measured form, which is in space group Cc (COD 2003026).", "The relaxed crystal is itself among the listed phases, one from the Materials Project, and the Materials Project or the COD lists a sample in its space group.", "No moments survive from a start with parallel spins.", "The band gap is indirect, from the zone-boundary point k = (0.5, 0.5, 0) to Γ. The least direct gap lies at Γ. Here k is in the reciprocal axes of the conventional cell."]}, "run_times": {"relaxation_and_ground_state": ["The learned potential PET-MAD, first guess at the structure, which DFT may not use (54 atoms): 24 s on 4 vCPUs (AMD EPYC).", "r²SCAN single point (54 atoms, 16 k-points, spin-polarised): 25 s on 16 vCPUs (AMD EPYC).", "r²SCAN single point (54 atoms, 60 k-points): 53 s on 4 vCPUs (AMD EPYC 9R45).", "r²SCAN relaxation (54 atoms, 16 k-points, 6 steps): 85 s on 4 vCPUs (Intel Xeon Platinum 8259CL).", "r²SCAN single point with band energies, 2 runs (54 atoms, 16 k-points): 10 s (bands at 13 k-points) and 28 s (bands at 50 k-points) on 16 vCPUs (AMD EPYC).", "Together these used 28 vCPU-minutes."]}}